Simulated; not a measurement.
{"formula": "FeCm3O6", "space_group": "Cmc2_1", "property": "orbital make-up of the electronic states", "method": {"name": "r²SCAN+U (U = 2.5 eV on Fe), with Löwdin's projections of the states", "program": "our DFT code", "known_error": "In our tests on eleven compounds of Cr to Ni, VASP's U, which acts on other orbitals than our DFT code's, gave the d states 1 to 9 points more of the valence edge, in one made the lowest empty state another band's, and moved the d states' centre up by up to 0.4 eV and the anion's p down by up to 0.6 in the five where those were compared, while another choice of orbitals often changes a share by 10 to 60% of itself."}, "notes": ["Our DFT code projects the states on free atoms' orbitals, made orthogonal by Löwdin's method, and our own script averages over energy, so counts and shares are approximate.", "A shell's centre is the mean energy of the middle 80% of its filled states, over all its element's atoms, and its marks are the means around their 10% and 90% points. Its count includes its share of the bonds, so a formally empty shell has one too.", "What a shell has below the lowest energy that is counted, as in the 2s bands of N, O and F, is left out, so its count can be short.", "Energies are from the valence-band top, and states are counted down to −12 eV. A shell may have gaps between its marks, so its centre is a mean and needn't be a level. Weight in a distant band can pull a mark far out, and the centre too.", "The U lowers the filled states of the shell that it acts on and raises the empty ones, so these figures depend on its size.", "In reality the 5f states of Cm are much changed by spin–orbit coupling and by correlation, which are left out, so their figures are only a rough guide.", "The shares of the highest filled and the lowest empty state are means over any states that are degenerate with them. Those within 0.3 eV can differ, since a flatter band nearby can outweigh that state.", "The rest of the states lies in shells that aren't named, such as most elements' outer s, or in no orbital, as between the atoms. Most metals' empty p shells aren't projected on, so their neighbours' counts and shares take in part of that weight.", "The d shell of Cm is wide enough to take in part of the neighbours' states, so its weight in the filled states can be too high.", "The remaining notes are on the crystal's structure and ground state.", "Nearly all the compounds of Cm from which the hull is built are copies of like elements' compounds, so a missing competing phase is likelier than usual.", "In our tests on oxides, the gap in r²SCAN with a U missed measured ones by 0.5 eV on average, and was about as often too wide as too narrow.", "With spin–orbit coupling a gap in r²SCAN+U is usually too narrow, so it needn't be nearer the real one than the gap without.", "r²SCAN+U can choose the wrong magnetic order, or give one to a crystal that really has none."], "caution": "The crystal's structure or ground state is in some doubt; see the notes after the results.", "structure": {"cell": {"a": 9.129, "b": 11.439, "c": 5.575}, "sites": [["Fe", "4a", 0, 0.1925, 0], ["Cm", "4a", 0, 0.396, 0.423], ["Cm", "8b", 0.1917, 0.1059, 0.4678], ["O", "4a", 0, 0.0405, 0.1409], ["O", "4a", 0, 0.2164, 0.6656], ["O", "8b", 0.1569, 0.262, 0.1722], ["O", "8b", 0.1598, 0.4857, 0.6966]], "relaxed_in": "r²SCAN+U (U = 2.5 eV on Fe)", "starting_structure": "a guess, made by putting other elements into another crystal's structure, with its cell estimated from like compounds, by learned potentials and a fit to DFT's volumes"}, "values": {"filled_shells": {"Fe 3d": {"electrons_per_atom": 5.8, "centre_eV": -5.75, "lower_mark_eV": -6.8, "upper_mark_eV": -1.9}, "Cm 6d": {"electrons_per_atom": 1.2, "centre_eV": -3.5, "lower_mark_eV": -4.8, "upper_mark_eV": -1.6}, "Cm 5f": {"electrons_per_atom": 7.1, "centre_eV": -1.18, "lower_mark_eV": -2.7, "upper_mark_eV": -0.5}, "O 2p": {"electrons_per_atom": 4.9, "centre_eV": -3.03, "lower_mark_eV": -4.6, "upper_mark_eV": -1.1}}, "shares_within_0.3_eV_of_the_valence_band_top_percent": {"Cm 5f": 61, "O 2p": 33, "Cm 6d": 3, "Fe 3d": 2, "the rest": 2}, "shares_within_0.3_eV_of_the_conduction_band_bottom_percent": {"Fe 3d": 73, "O 2p": 13, "Cm 6d": 7, "Cm 5f": 3, "the rest": 4}, "shares_of_the_highest_filled_state_percent": {"Cm 5f": 57, "O 2p": 34, "Cm 6d": 4, "Fe 3d": 3, "the rest": 2}, "shares_of_the_lowest_empty_state_percent": {"Fe 3d": 56, "Cm 6d": 12, "O 2p": 11, "Cm 5f": 7, "the rest": 14}}, "ground_state": {"method": "r²SCAN+U", "program": "our DFT code", "energy_above_hull_meV_per_atom": 1, "magnetic_order": "antiferromagnetic"}, "notes_on_the_results": {"notes": ["The remaining notes are on the crystal's structure and ground state.", "The ground state's band edges weren't searched for again with spin–orbit coupling, so its gap with that may be too wide."]}, "run_times": {"this_property": ["Our DFT code, r²SCAN+U single point with density of states (40 atoms, 45 k-points, 300-point k-mesh for the density of states, spin-polarised): 4.6 min on 16 vCPUs (AMD EPYC)."]}}